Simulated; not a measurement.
{"title": "Electromigration barriers: the Al vacancy on NiAl(110)", "crystal": {"formula": "NiAl", "structure": "CsCl type", "space group": "Pm-3m (221)", "r²SCAN conventional cell's edges in Å, and its angles": [2.864, 2.864, 2.864, 90.0, 90.0, 90.0]}, "face": "An ideal cut, bare and relaxed, with no search for a reconstruction or segregation. It has Al and Ni outermost. Of the 5 densest lattice planes that were compared, this has the lowest r²SCAN surface energy, as the mean of a cut's two sides.", "method": "Plane-wave PAW DFT, in a periodic slab of 80 atoms, 8.2 Å thick, with its lowest layers held, about 15 Å of vacuum and a dipole correction, at the perfect crystal's lattice at 0 K, with no spin–orbit coupling or zero-point energy. The learned potential PET-MAD proposed the starting structures, and gives none of the values. Structures and vibrations are r²SCAN's, without spin, with 0.25 eV of Gaussian smearing and k-points about 0.21 Å⁻¹ apart. Energies are single points on an interpolated mesh that is twice as fine, extrapolated from 0.15 eV of smearing to none, each with a search for lower electronic and magnetic states at 0.32 Å⁻¹. PBEsol and RPBE take those structures, scaled to their own volumes of the crystal. The smooth cutoff's middle is 480 eV in r²SCAN and 360 eV in the others. The vibrations of form 2 and form 3 were run separately, in 12 minutes on an H100, and aren't among its listed runs.", "lab_check": "This method missed its lab check. The main method differed from 11 measured barriers of a metal's own adatom, on faces of Al, Cu, Ir, Rh and W, by 22% on average (9 too high), and gave no value for 1 more. Our limit for passing is 20%. Vacancies, formation energies and compounds' faces are unchecked.", "our_tests": "In r²SCAN, on pure metals, larger slabs moved 47 defects' easiest barriers on average by 5% of their mean size (0.29 eV at most, and 8 by over 10%), their formation energies by 10% (0.22 eV, and 22), and 39 activation energies by 4% (0.28 eV, and 7). Denser k-points moved barriers and activation energies by under 1% on average, and δD's prefactor by up to twofold. Compounds' faces weren't tested so. A search can miss a lower form or route. ", "about": "As this defect travels it carries 1 Al atom the other way. A migration barrier is the highest saddle of the lowest route found on which the defect advances without end, over the lowest form that has the same atoms, which needn't lie on that route. How much it carries depends on its number too, so the activation energy adds its formation energy, with atoms taken from or given to the bulk. That is an effective energy at 300 °C, with the chemical potentials that the bulk's single defects set at the exact composition. δD is its number per area in equilibrium, with its vibrations' entropy, times its diffusion coefficient and an atom's volume, on a terrace with no steps or thermal expansion. Neither δD nor the activation energy is given where it forms for under 0.15 eV in this slab, since a face with so cheap a defect wouldn't stay as it was cut. Rates are from classical harmonic transition-state theory, with the forms in equilibrium with each other, and are poor for barriers under about 0.15 eV. All methods use r²SCAN's vibrations of all the free atoms, in which any mode under 0.5 THz counts as that, but for a saddle's unstable one. Diffusion is that of a walk on the listed hops. A hop with no prefactor of its own takes that of r²SCAN's limiting one, and a form with no vibrations of its own takes the entropy of r²SCAN's lowest. The walk's count of parallel paths can be threefold off. The temperatures stand for a working chip, an accelerated test and the hottest step in making its wiring, at zero pressure. The current's force isn't calculated here. Lengths are in Å, volumes in Å³, charges in e and moments in μB. Bader charges are rough, and are left out where the program found their basins unstable.", "search": {"about": "The potential tried hops of near atoms of either element into an empty site, and of two in a chain where one alone fell back. The defect had to stay within about 5 Å across, with at most three further misplaced atoms or empty sites, and no deeper than 1.6 Å. It sought no saddle over 7 eV. r²SCAN screened the likely hops by single points, and refined the lowest routes by climbing-image elastic bands.", "on the potential": {"forms": 7, "elastic bands": 29}, "in r²SCAN": {"single points": 13, "relaxations": 5, "elastic bands": 4}}, "supercell": [[5.7275, -8.0999, 0.0], [5.7275, 8.0999, 0.0], [0.0, 0.0, 23.0]], "top layers of the clean face, in r²SCAN": {"Al": {"mean Bader charge": 1.49}, "Ni": {"mean Bader charge": -1.78}}, "forms, with energies over each method's lowest": [{"form": 1, "energy, eV": {"r²SCAN": 0.0, "PBEsol": 0.0, "RPBE": 0.0}, "in r²SCAN": {"parts": [{"part": "Al vacancy", "site's depth under the top": 0.0, "neighbours": {"Ni": "2 at 2.50, 4 at 2.57", "Al": "2 at 2.86, 2 at 2.90"}, "neighbours in the perfect cell": {"Ni": "4 at 2.49, 2 at 2.56", "Al": "2 at 2.86, 2 at 2.91"}, "neighbours' mean Bader charges": {"Ni": -1.55, "Al": 1.68}}], "structure": {"elements, in order": "Al16Ni16Al23Ni24", "positions": [[1.4319, 2.025, 6.5], [1.4319, 0.0, 8.525], [4.2956, -2.025, 6.5], [4.2956, -4.05, 8.525], [4.2956, 2.025, 6.5], [4.2956, 0.0, 8.525], [4.2956, 6.075, 6.5], [4.2956, 4.05, 8.525], [7.1594, -2.025, 6.5], [7.1594, -4.05, 8.525], [7.1594, 2.025, 6.5], [7.1594, 0.0, 8.525], [1.4319, -2.025, 6.5], [7.1594, 4.05, 8.525], [4.2956, -6.075, 6.5], [10.0232, 0.0, 8.525], [0.0, 0.0, 6.5], [5.7275, -6.075, 8.525], [2.8638, -4.05, 6.5], [2.8638, -2.025, 8.525], [2.8638, 0.0, 6.5], [2.8638, 2.025, 8.525], [2.8638, 4.05, 6.5], [8.5913, -2.025, 8.525], [5.7275, -4.05, 6.5], [5.7275, -2.025, 8.525], [5.7275, 0.0, 6.5], [5.7275, 2.025, 8.525], [5.7275, 4.05, 6.5], [5.7275, 6.075, 8.525], [8.5913, 0.0, 6.5], [8.5913, 2.025, 8.525], [1.4315, 2.0245, 10.567], [1.4316, 0.0156, 12.6353], [4.2956, -2.0253, 10.535], [4.2835, -4.0526, 12.5651], [4.296, -2.0266, 14.6791], [4.2729, 2.0245, 10.5566], [4.3076, 0.0019, 12.5636], [4.3287, 2.0243, 14.6528], [4.2955, 6.0745, 10.5349], [4.3074, 4.0466, 12.5644], [4.2951, 6.0743, 14.6796], [7.1596, -2.02, 10.5446], [7.1598, -4.0664, 12.6351], [7.1597, -2.0449, 14.653], [7.1593, 2.0247, 10.5315], [7.1593, -0.0077, 12.5651], [7.1586, 2.0241, 14.6594], [1.4318, -2.0307, 10.5448], [7.1591, 4.0567, 12.5649], [1.4316, -2.0059, 14.6524], [4.3183, -6.0752, 10.557], [10.0109, 0.002, 12.5642], [4.262, -6.0751, 14.6527], [0.0138, -0.0041, 10.5687], [5.7445, -6.0755, 12.6084], [-0.101, -0.0239, 14.48], [2.8697, -4.0602, 10.5401], [2.8699, -2.0242, 12.537], [2.8445, -4.0433, 14.4843], [2.8495, -0.004, 10.5686], [2.8464, 2.0241, 12.6078], [2.965, -0.0252, 14.4792], [2.8498, 4.0529, 10.5686], [8.5975, -2.0269, 12.537], [2.9643, 4.0722, 14.4799], [5.7411, -4.0466, 10.5687], [5.722, -2.0271, 12.5363], [5.628, -4.0277, 14.4804], [5.7219, 0.0095, 10.5398], [5.7374, 2.0244, 12.527], [5.7442, -0.008, 14.4838], [5.7216, 4.0396, 10.5401], [5.7208, 6.0758, 12.5366], [5.7449, 4.0566, 14.4843], [8.5971, 0.0096, 10.5398], [8.5812, 2.0247, 12.5266], [8.5733, -0.0076, 14.4841]]}}}, {"form": 2, "energy, eV": {"r²SCAN": 0.14, "PBEsol": 0.07, "RPBE": 0.22}, "in r²SCAN": {"parts": [{"part": "Ni vacancy", "site's depth under the top": 0.2}, {"part": "Ni on Al's site", "site's depth under the top": 0.0, "moment": 0.41}], "the parts' distances from each other, from an antisite's lattice site": [2.49], "its vibrations' entropy over form 1's, in k": 0.6, "its share of these defects at 300 °C": 0.26}}, {"form": 3, "energy, eV": {"r²SCAN": 0.17, "PBEsol": 0.08, "RPBE": 0.27}, "in r²SCAN": {"parts": [{"part": "Ni vacancy", "site's depth under the top": 0.2}, {"part": "Ni on Al's site", "site's depth under the top": 0.0}], "the parts' distances from each other, from an antisite's lattice site": [4.75], "its vibrations' entropy over form 1's, in k": 0.4, "its share of these defects at 300 °C": 0.12}}, {"form": 4, "energy, eV": {"r²SCAN": 1.2, "PBEsol": 1.09, "RPBE": 1.07}, "in r²SCAN": {"parts": [{"part": "Al vacancy", "site's depth under the top": 0.0}, {"part": "Al on Ni's site", "site's depth under the top": 0.2}, {"part": "Ni on Al's site", "site's depth under the top": 0.0}], "the parts' distances from each other, from an antisite's lattice site": [2.49, 4.05, 2.49], "other atoms far off any site, with that distance": [["Al", 0.7]]}}, {"form": 5, "energy, eV": {"r²SCAN": 1.25, "PBEsol": 1.12, "RPBE": 1.17}, "in r²SCAN": {"parts": [{"part": "Ni vacancy", "site's depth under the top": 0.2}, {"part": "Al on Ni's site", "site's depth under the top": 0.2}, {"part": "Ni on Al's site", "site's depth under the top": 0.0}, {"part": "Ni on Al's site", "site's depth under the top": 0.0}], "the parts' distances from each other, from an antisite's lattice site": [2.86, 2.49, 2.49, 2.49, 2.49, 4.05]}}], "hops, with energies likewise": [{"hop": 1, "from form": 2, "to form": 1, "moves": ["Ni goes 2.54 Å, from Al's site to Ni's site"], "saddle, eV": {"r²SCAN": 0.81, "PBEsol": 0.74, "RPBE": 0.74}}, {"hop": 2, "from form": 1, "to form": 1, "moves": ["Al goes 2.93 Å, from Al's site to Al's site"], "saddle, eV": {"r²SCAN": 1.21, "PBEsol": 1.11, "RPBE": 1.07}, "r²SCAN Vineyard prefactor from form 1, THz": 18.0}, {"hop": 3, "from form": 4, "to form": 2, "moves": ["Al goes 2.02 Å, from Ni's site to Al's site"], "saddle, eV": {"r²SCAN": 1.24, "PBEsol": 1.09, "RPBE": 1.11}}, {"hop": 4, "from form": 4, "to form": 5, "moves": ["Ni goes 2.48 Å, from Ni's site to Al's site"], "saddle, eV": {"r²SCAN": 1.88, "PBEsol": 1.78, "RPBE": 1.67}, "r²SCAN Vineyard prefactor from form 1, THz": 82.0}], "directions": {"along [001]": {"the hops in one period of r²SCAN's route, each in some orientation and sense": [2], "limiting hop": {"r²SCAN": 2, "PBEsol": 2, "RPBE": 2}, "migration barrier, eV": {"r²SCAN": 1.21, "PBEsol": 1.11, "RPBE": 1.07, "spread": "0.14 eV, or 13% of their mean size"}, "activation energy, with its formation, eV": {"r²SCAN": 2.87, "PBEsol": 2.82, "RPBE": 2.42, "spread": "0.45 eV, or 17% of their mean size"}, "rates": {"r²SCAN unstable mode, i THz": 3.9, "r²SCAN Vineyard prefactor from form 1, in the fixed cell, THz": 18.0, "log10 of the passages over one such saddle each way, per second, over the number of defects in the lowest form": {"100 °C": {"r²SCAN": -3.1, "PBEsol": -1.8, "RPBE": -1.2, "spread": 1.9}, "300 °C": {"r²SCAN": 2.6, "PBEsol": 3.5, "RPBE": 3.9, "spread": 1.3}, "400 °C": {"r²SCAN": 4.2, "PBEsol": 4.9, "RPBE": 5.3, "spread": 1.1}}}, "log10 of the defect's own diffusion coefficient at 300 °C, in cm²/s": {"r²SCAN": -12.7, "PBEsol": -12.2, "RPBE": -11.3}, "log10 of δD, in cm³/s": {"100 °C": {"r²SCAN": -48.8, "PBEsol": -48.0, "RPBE": -42.6, "spread": 6.2}, "300 °C": {"r²SCAN": -35.2, "PBEsol": -34.7, "RPBE": -31.2, "spread": 4.0}, "400 °C": {"r²SCAN": -31.5, "PBEsol": -31.1, "RPBE": -28.1, "spread": 3.4}}, "limiting saddle, in r²SCAN": {"moving atoms": [{"element": "Al", "off the straight line": 0.32, "neighbours": {"Ni": "2 at 2.29, 1 at 2.45"}}], "structure": {"elements, in order": "Al16Ni16Al23Ni24", "positions": [[1.4319, 2.025, 6.5], [1.4319, 0.0, 8.525], [4.2956, -2.025, 6.5], [4.2956, -4.05, 8.525], [4.2956, 2.025, 6.5], [4.2956, 0.0, 8.525], [4.2956, 6.075, 6.5], [4.2956, 4.05, 8.525], [7.1594, -2.025, 6.5], [7.1594, -4.05, 8.525], [7.1594, 2.025, 6.5], [7.1594, 0.0, 8.525], [1.4319, -2.025, 6.5], [7.1594, 4.05, 8.525], [4.2956, -6.075, 6.5], [10.0232, 0.0, 8.525], [0.0, 0.0, 6.5], [5.7275, -6.075, 8.525], [2.8638, -4.05, 6.5], [2.8638, -2.025, 8.525], [2.8638, 0.0, 6.5], [2.8638, 2.025, 8.525], [2.8638, 4.05, 6.5], [8.5913, -2.025, 8.525], [5.7275, -4.05, 6.5], [5.7275, -2.025, 8.525], [5.7275, 0.0, 6.5], [5.7275, 2.025, 8.525], [5.7275, 4.05, 6.5], [5.7275, 6.075, 8.525], [8.5913, 0.0, 6.5], [8.5913, 2.025, 8.525], [1.4337, 2.025, 10.5411], [1.4421, 0.0, 12.5876], [4.2921, -2.0321, 10.5396], [4.3121, -4.0671, 12.5817], [4.3301, -2.0886, 14.6769], [4.2939, 2.025, 10.5411], [4.2855, -0.0001, 12.5876], [2.8637, 2.0251, 14.9695], [4.2921, 6.082, 10.5397], [4.2854, 4.05, 12.5878], [4.3304, 6.1388, 14.6769], [7.163, -2.0179, 10.5397], [7.1697, -4.05, 12.5879], [7.1247, -1.9612, 14.6768], [7.1411, 2.025, 10.5569], [7.1428, 0.0171, 12.5818], [7.1502, 2.025, 14.6363], [1.4354, -2.0321, 10.5396], [7.1428, 4.0329, 12.5818], [1.3974, -2.0886, 14.6768], [4.3139, -6.0749, 10.5569], [10.0398, 0.0171, 12.5818], [4.3048, -6.075, 14.6363], [0.0139, -0.0001, 10.5555], [5.778, -6.0749, 12.5804], [0.0104, 0.0059, 14.4868], [2.8638, -4.0573, 10.5642], [2.8636, -2.0622, 12.5442], [2.8638, -4.0752, 14.489], [2.8638, -0.0063, 10.5516], [2.8638, 2.0249, 12.5211], [2.8638, -0.2064, 14.4588], [2.8638, 4.0562, 10.5518], [8.5913, -1.9877, 12.5444], [2.8639, 4.2567, 14.4592], [5.7415, -4.0499, 10.5555], [5.7275, -2.0251, 12.5258], [5.7375, -4.0557, 14.4868], [5.7136, -0.0001, 10.5555], [5.6771, 2.025, 12.5805], [5.7172, 0.0059, 14.4868], [5.7135, 4.0501, 10.5555], [5.7276, 6.0749, 12.5258], [5.7174, 4.0442, 14.4869], [8.5913, 0.0074, 10.5642], [8.5912, 2.0249, 12.5315], [8.5913, 0.0252, 14.4889]]}}}, "across [001]": {"the hops in one period of r²SCAN's route, each in some orientation and sense": [4, 4, 3, 1, 1, 3], "limiting hop": {"r²SCAN": 4, "PBEsol": 4, "RPBE": 4}, "migration barrier, eV": {"r²SCAN": 1.88, "PBEsol": 1.78, "RPBE": 1.67, "spread": "0.21 eV, or 12% of their mean size"}, "activation energy, with its formation, eV": {"r²SCAN": 3.55, "PBEsol": 3.48, "RPBE": 3.02, "spread": "0.52 eV, or 16% of their mean size"}, "rates": {"r²SCAN unstable mode, i THz": 2.5, "r²SCAN Vineyard prefactor from form 1, in the fixed cell, THz": 82.0, "log10 of the passages over one such saddle each way, per second, over the number of defects in the lowest form": {"100 °C": {"r²SCAN": -11.5, "PBEsol": -10.1, "RPBE": -8.7, "spread": 2.8}, "300 °C": {"r²SCAN": -2.7, "PBEsol": -1.7, "RPBE": -0.8, "spread": 1.9}, "400 °C": {"r²SCAN": -0.2, "PBEsol": 0.6, "RPBE": 1.4, "spread": 1.6}}}, "log10 of the defect's own diffusion coefficient at 300 °C, in cm²/s": {"r²SCAN": -17.7, "PBEsol": -17.1, "RPBE": -15.6}, "log10 of δD, in cm³/s": {"100 °C": {"r²SCAN": -56.9, "PBEsol": -56.0, "RPBE": -49.8, "spread": 7.1}, "300 °C": {"r²SCAN": -40.2, "PBEsol": -39.6, "RPBE": -35.6, "spread": 4.6}, "400 °C": {"r²SCAN": -35.6, "PBEsol": -35.1, "RPBE": -31.6, "spread": 4.0}}, "limiting saddle, in r²SCAN": {"moving atoms": [{"element": "Ni", "off the straight line": 0.07, "neighbours": {"Al": "1 at 2.33, 1 at 2.41, 1 at 2.48, 1 at 2.96", "Ni": "1 at 2.40, 1 at 2.87, 1 at 2.92"}, "Bader charge": -0.99}], "structure": {"elements, in order": "Al16Ni16Al23Ni24", "positions": [[1.4319, 2.025, 6.5], [1.4319, 0.0, 8.525], [4.2956, -2.025, 6.5], [4.2956, -4.05, 8.525], [4.2956, 2.025, 6.5], [4.2956, 0.0, 8.525], [4.2956, 6.075, 6.5], [4.2956, 4.05, 8.525], [7.1594, -2.025, 6.5], [7.1594, -4.05, 8.525], [7.1594, 2.025, 6.5], [7.1594, 0.0, 8.525], [1.4319, -2.025, 6.5], [7.1594, 4.05, 8.525], [4.2956, -6.075, 6.5], [10.0232, 0.0, 8.525], [0.0, 0.0, 6.5], [5.7275, -6.075, 8.525], [2.8638, -4.05, 6.5], [2.8638, -2.025, 8.525], [2.8638, 0.0, 6.5], [2.8638, 2.025, 8.525], [2.8638, 4.05, 6.5], [8.5913, -2.025, 8.525], [5.7275, -4.05, 6.5], [5.7275, -2.025, 8.525], [5.7275, 0.0, 6.5], [5.7275, 2.025, 8.525], [5.7275, 4.05, 6.5], [5.7275, 6.075, 8.525], [8.5913, 0.0, 6.5], [8.5913, 2.025, 8.525], [1.4322, 2.0357, 10.5156], [1.439, 0.0627, 12.6162], [4.2801, -2.0308, 10.5417], [4.3027, -4.0495, 12.563], [4.3791, -2.0766, 14.6294], [4.3016, 2.01, 10.5374], [4.2056, -0.0625, 12.6916], [4.1315, 1.9066, 14.6278], [4.3397, 6.0717, 10.5782], [4.2999, 4.0442, 12.5634], [4.1587, 5.8624, 14.6872], [7.1683, -2.022, 10.5356], [7.1642, -4.0722, 12.5296], [7.1712, -2.0311, 14.6559], [7.1517, 2.0002, 10.5615], [7.1973, -0.0118, 12.5859], [7.2006, 2.0026, 14.667], [1.4081, -2.0307, 10.5642], [7.1122, 4.0188, 12.6105], [-0.0488, -0.0976, 14.9456], [4.2889, -6.0722, 10.5299], [10.0276, -0.008, 12.535], [4.3018, -5.9495, 14.6373], [0.0233, 0.0095, 10.5627], [5.6966, -6.0628, 12.4925], [1.4207, 1.7641, 14.4781], [2.8331, -4.0587, 10.5602], [2.8417, -2.1121, 12.5013], [2.8441, -3.9699, 14.4585], [2.8585, -0.0013, 10.5865], [2.8817, 2.0388, 12.4783], [2.1125, -1.0728, 14.5324], [2.8883, 4.0645, 10.5328], [8.6077, -2.0305, 12.5352], [2.7711, 3.9208, 14.456], [5.7256, -4.0338, 10.528], [5.7425, -2.0181, 12.527], [5.8203, -4.0896, 14.4437], [5.706, -0.019, 10.5847], [5.6898, 1.9586, 12.5813], [5.8025, 0.0016, 14.4676], [5.734, 4.0203, 10.5416], [5.7857, 6.1089, 12.7449], [5.6165, 3.9064, 14.5039], [8.5986, -0.0156, 10.5304], [8.6064, 2.0119, 12.5581], [8.7349, -0.0157, 14.5129]]}}}}, "for reference, copper's vacancy on (111), calculated alike": {"migration barrier, eV": {"r²SCAN": 0.74, "PBEsol": 0.75, "RPBE": 0.63}, "activation energy, with its formation, eV": {"r²SCAN": 1.61, "PBEsol": 1.68}}, "run_times": ["r²SCAN relaxation of the crystal, and its stresses in each functional, in the DFT code (2 atoms): 17 s on 16 vCPUs (AMD EPYC).", "r²SCAN relaxation of the clean face in the DFT code (10 atoms): 8 s on 16 vCPUs (AMD EPYC).", "r²SCAN relaxation, 6 runs (79 to 80 atoms): 9 to 13 s each on one H200.", "r²SCAN single point, with a search for lower electronic states, in the DFT code, 10 runs (79 to 80 atoms): 19 to 32 s each on one H200.", "PBEsol single point, with a search for lower electronic states, in the DFT code, 10 runs (79 to 80 atoms): 12 to 21 s each on one H200.", "RPBE single point, with a search for lower electronic states, in the DFT code, 10 runs (79 to 80 atoms): 12 to 19 s each on one H200.", "r²SCAN vibrations in the DFT code, 4 runs (79 to 80 atoms): 23 to 322 s each on one H200.", "search for forms and paths on a learned potential (79 atoms): 451 s on 16 vCPUs (AMD EPYC).", "r²SCAN single points on proposed structures in the DFT code, 3 runs (79 atoms): 11 to 16 s each on one H200.", "r²SCAN climbing-image elastic band in the DFT code, 4 runs (79 atoms): 21 to 25 s each on one H200."]}